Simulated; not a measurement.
{"formula": "Ca3WO6", "space_group": "P2_1/c", "property": "quasiparticle band gap", "method": {"name": "G₀W₀ from r²SCAN, without phonons or spin–orbit coupling, but for the values that name the coupling", "program": "dft", "known_error": "In our tests on 47 oxides of early transition metals, G₀W₀ from r²SCAN was nearly always too wide: by 0.3 eV on average against ten band gaps, and by 1.2 against 37 edges of absorption. With Ti, V or Cr that is probably partly because our basis is incomplete."}, "notes": ["For the gap with spin–orbit coupling, each band edge is moved as the coupling moves it in r²SCAN.", "Excitons absorb light below this gap: by some tens of meV in a covalent semiconductor, by up to several tenths of an eV in an oxide, and by 1 to 4 eV where molecular ions or separate groups, such as NO₂⁻ or VO₄³⁻, hold them.", "The DFT code gives the quasiparticle levels, and our own scripts extrapolate them in plane waves and k-points and interpolate them onto a denser mesh of k-points.", "Coordinates of k are in the reciprocal axes of the conventional cell.", "The remaining notes are on the crystal's structure and ground state.", "A real form can lie above another if it is made at high pressure or temperature. DFT can also misrank two forms, as r²SCAN puts rutile above anatase, and hcp Co above bcc."], "caution": "The crystal's structure or ground state is in some doubt; see the notes after the results.", "values": {"band_gap_eV": 5.29, "gap_type": "indirect", "valence_top_at": "zone-boundary point k = (0.5, 0, 0)", "conduction_bottom_at": "Γ", "least_direct_gap_eV": 5.53, "least_direct_gap_at": "Γ", "numerical_error_eV": 0.07, "quasiparticle_weight_at_valence_top": 0.75, "quasiparticle_weight_at_conduction_bottom": 0.8, "gap_between_the_same_states_in_r²SCAN_eV": 3.63, "gap_between_the_same_states_with_bare_exchange_eV": 13.8, "band_gap_with_spin_orbit_eV": 5.22, "least_direct_gap_with_spin_orbit_eV": 5.44}, "measured": ["Measured: band gap 3.6 eV (powder, diffuse reflectance)."], "structure": {"cell": {"a": 5.527, "b": 5.814, "c": 9.693, "beta": 124.47}, "sites": [["Ca", "2a", 0, 0, 0], ["Ca", "4e", 0.2265, 0.0586, 0.7431], ["W", "2d", 0.5, 0, 0.5], ["O", "4e", 0.1658, 0.1755, 0.4496], ["O", "4e", 0.2609, 0.7251, 0.4279], ["O", "4e", 0.3912, 0.0545, 0.2753]], "relaxed_in": "r²SCAN", "starting_structure": "a measured one from the Crystallography Open Database"}, "ground_state": {"method": "r²SCAN", "program": "dft", "energy_above_hull_meV_per_atom": 8, "band_gap_eV": 3.63, "band_gap_with_spin_orbit_eV": 3.56, "magnetic_order": "none"}, "notes_on_the_results": {"notes": ["On 24 k-points, with the screening and the empty bands cut off at 100 eV, G₀W₀'s gap is an unconverged 5.09 eV. Extrapolating the mesh, from 8 and 24 points, changes that by +0.01 eV. Extrapolating the basis, by runs with harder PAW files and cutoffs of up to 260 eV on a coarser mesh, and by a remainder that is fitted to higher cutoffs in small cells, changes it by +0.19 eV. The numerical error is about ±0.07 eV, mostly from the basis.", "The remaining notes are on the crystal's structure and ground state.", "The crystal lies 8 meV per atom above another structure of this formula, one from the Materials Project in space group R-3."]}, "run_times": {"this_property": ["G₀W₀@r²SCAN quasiparticle energies with their ground state, 4 runs (20 atoms): from 9 s (2 k-points, 663 bands, 100 eV screening cutoff) to 39 s (2 k-points, 1,330 bands, 165 eV screening cutoff) on 4 vCPUs (AMD EPYC), summing to 92 s.", "G₀W₀@r²SCAN quasiparticle energies with their ground state, 2 runs (20 atoms): 27 s (24 k-points, 663 bands, 100 eV screening cutoff) and 38 s (2 k-points, 2,538 bands, 260 eV screening cutoff) on 16 vCPUs (AMD EPYC).", "r²SCAN single point with band energies (20 atoms, 36 k-points, bands at 9 k-points): 8 s on 4 vCPUs (AMD EPYC).", "r²SCAN+SOC single point with band energies (20 atoms, 36 k-points, with a search for the band edges over many further k-points): 14 s on 16 vCPUs (AMD EPYC).", "Together these used 28 vCPU-minutes."]}}